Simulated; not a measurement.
{"property": "binding energies and charge levels of a defect pair", "host": "wurtzite ZnO", "formula": "ZnO", "space_group": "P6_3mc", "defect": "Cu on a site of Zn next to a vacancy of Zn", "symbol": "Cu_Zn–v_Zn", "method": "The defects' values and the gaps are calculated by DFT, and not measured. The main ones are the hybrid HSE06's, with PBE0's and r²SCAN's beside them where those were obtained. The program is the DFT code (and for some runs version 0.2.0), a plane-wave PAW code, at 420 eV, with one mean-value k-point in each supercell. In every functional the cell is held at r²SCAN's lattice, and the host's sites and the distances between them are r²SCAN's. At each charge r²SCAN relaxed many starts in the small cell (sites, bonds made or broken, spins and random moves), and the best of those in the main cell. HSE06 then relaxed the best few at the charges that might be stable, with further starts where a carrier might settle on one atom. PBE0, whose gap is wider, relaxed HSE06's lowest states again. Charged cells have Kumagai and Oba's correction (Phys. Rev. B 89, 195205), by our own code, with the static permittivity. Band edges are the perfect crystal's in the same functional, a hybrid's from a coarse mesh plus r²SCAN's change to a fine one, and they aren't shifted to the measured gap. As a check of the size, r²SCAN's lowest structures were relaxed again in the large cell. There is no spin–orbit coupling, dispersion term or vibrational energy. Each run's spin is collinear and fixed. Open shells with no net spin were tried only on dangling bonds in a covalent crystal, or where some moments had turned over by themselves. Holes on separate anions were mostly tried only with parallel spins, so their net spin is undecided.", "known_error": "Against 60 measured levels of pairs, most of them in Si and none a deep one in an oxide, this method's HSE06 missed by 0.09 eV on average and by at most 0.42, so close levels or spins may be in the wrong order, and 14 of the 60 came out metastable or at or beyond a band's edge. Against 18 measured binding energies HSE06 missed by 0.21 eV on average and by at most 0.74, nearly always binding too strongly. Other functionals' values weren't checked against measurements. Levels in wide-gap oxides and nitrides are probably less sure, since they move with the share of exact exchange. The large cell moved about 95% of r²SCAN's levels and bindings by 0.09 eV or less, though it tends to move a layered host's further. Searching 61 defects again, with three times the random moves, found a lower state in HSE06 for 5 of them, by 0.2 to 0.5 eV, and at 7 of 183 stable charges.", "definitions": "The two parts are nearest neighbours of their kinds of site, and an interstitial lies beside its partner or on an atom beside it. A binding energy is the separate parts' energy less the pair's, so it's positive where they attract. At a fixed charge the parts share it in the cheapest way that their counted states allow, which may leave a hole (h⁺) or an electron (e⁻) to the crystal. At a given Fermi level each has its own stable charge, and electrons come and go at that level. A neutral defect is the lowest of its neutral state and its charged ones with their carriers given to the crystal, at the band's edge or self-trapped. Each charge has the lowest sites, shape and spin that were found for it, so a level may join states on unlike sites. Levels are thermodynamic. Stable charges, structures and unlabelled values are HSE06's. A level at or just beyond an edge is of a localised state, and may lie inside the real gap, above all where HSE06's is too narrow. Another functional's values are for the same charges, from its own valence band, and may lie outside its own gap. They're left out where no such state was obtained in it, or its lowest isn't counted. A state isn't counted if a carrier has over 30% of its weight spread on the far half of the atoms, so shallow, hydrogen-like levels are missing, and such a donor or acceptor shows as charged across the gap. Nor is one in which the host breaks down at an extreme charge, by joining its anions with more holes than the parts bring or by further atoms leaving their sites, though most that have a milder charge's shape do count, as do most pairs with v_O at +2. Such states weren't searched in full. A state's energy is its cell's less the perfect cell's, with its electrons exchanged at the valence band's top and no reservoir for its atoms. Its nearest atoms are in Å from its middle. An atom's moment is the spin in its share of the cell, which can be a neighbour's dangling bond's. A small v is a vacancy.", "notes_with_values_in_HSE06_unless_they_name_another_method": ["Some of these results are doubtful; see the notes after them."], "band_gap_eV": {"HSE06": 2.53, "PBE0": 3.21, "r2SCAN": 1.24}, "binding_energies": {"at_fixed_charge": [{"reaction": "Cu_Zn(0) + v_Zn(+1) → Cu_Zn–v_Zn(+1)", "binding_eV": {"HSE06": 0.38, "PBE0": 0.37, "r2SCAN": 0.65}}, {"reaction": "Cu_Zn(0) + v_Zn(0) → Cu_Zn–v_Zn(0)", "binding_eV": {"HSE06": 0.35, "PBE0": 0.34, "r2SCAN": 0.6, "r2SCAN_in_the_large_cell": 0.6}}, {"reaction": "Cu_Zn(0) + v_Zn(-1) → Cu_Zn–v_Zn(-1)", "binding_eV": {"HSE06": 0.35, "PBE0": 0.34, "r2SCAN": 0.57, "r2SCAN_in_the_large_cell": 0.59}}, {"reaction": "Cu_Zn(0) + v_Zn(-2) → Cu_Zn–v_Zn(-2)", "binding_eV": {"HSE06": 0.27, "PBE0": 0.27, "r2SCAN": 0.31, "r2SCAN_in_the_large_cell": 0.32}}], "by_fermi_level_in_HSE06": [{"fermi_level": "the valence band's top", "reaction": "Cu_Zn(+1) + v_Zn(+1) + e⁻ → Cu_Zn–v_Zn(+1)", "binding_eV": {"HSE06": 0.19}}, {"fermi_level": "mid-gap", "reaction": "Cu_Zn(0) + v_Zn(-2) → Cu_Zn–v_Zn(-2)", "binding_eV": {"HSE06": 0.27}}, {"fermi_level": "the conduction band's bottom", "reaction": "Cu_Zn(0) + v_Zn(-2) → Cu_Zn–v_Zn(-2)", "binding_eV": {"HSE06": 0.27}}], "between_neutral_defects_in_HSE06": {"binding_eV": {"HSE06": 0.35}, "with_their_carriers_in_the_crystal": []}}, "stable_charges_in_HSE06": [1, 0, -1, -2], "charge_transition_levels": [{"transition": "(+1/0)", "above_valence_band_eV": {"HSE06": 0.37, "PBE0": 0.74, "r2SCAN": -0.14}, "below_conduction_band_in_HSE06_eV": 2.16}, {"transition": "(0/-1)", "above_valence_band_eV": {"HSE06": 0.74, "PBE0": 1.11, "r2SCAN": 0.22, "r2SCAN_in_the_large_cell": 0.21}, "below_conduction_band_in_HSE06_eV": 1.79}, {"transition": "(-1/-2)", "above_valence_band_eV": {"HSE06": 1.17, "PBE0": 1.53, "r2SCAN": 0.84, "r2SCAN_in_the_large_cell": 0.84}, "below_conduction_band_in_HSE06_eV": 1.36}], "parts_alone": {"Cu_Zn": {"stable_charges_in_HSE06": [1, 0], "charge_transition_levels": [{"transition": "(+1/0)", "above_valence_band_eV": {"HSE06": 0.2, "PBE0": 0.55, "r2SCAN": 0.05, "r2SCAN_in_the_large_cell": 0.06}, "below_conduction_band_in_HSE06_eV": 2.33}], "levels_at_or_just_beyond_an_edge_in_HSE06": [{"transition": "(0/-1)", "above_valence_band_eV": {"HSE06": 2.79, "PBE0": 3.16, "r2SCAN": 1.64, "r2SCAN_in_the_large_cell": 1.6}, "below_conduction_band_in_HSE06_eV": -0.26, "below_conduction_band_in_PBE0_eV": 0.05}]}, "v_Zn": {"stable_charges_in_HSE06": [1, 0, -1, -2], "charge_transition_levels": [{"transition": "(+1/0)", "above_valence_band_eV": {"HSE06": 0.34, "PBE0": 0.71, "r2SCAN": -0.18}, "below_conduction_band_in_HSE06_eV": 2.19}, {"transition": "(0/-1)", "above_valence_band_eV": {"HSE06": 0.74, "PBE0": 1.11, "r2SCAN": 0.19, "r2SCAN_in_the_large_cell": 0.2}, "below_conduction_band_in_HSE06_eV": 1.79}, {"transition": "(-1/-2)", "above_valence_band_eV": {"HSE06": 1.09, "PBE0": 1.47, "r2SCAN": 0.57, "r2SCAN_in_the_large_cell": 0.58}, "below_conduction_band_in_HSE06_eV": 1.44}]}}, "states": [{"method": "HSE06", "charge": 2, "stable_for_fermi_levels_eV": null, "net_spin_μB": 5, "structure": "One Cu lies on a 4-fold site of Zn, with 4 O at 1.82 to 1.96 Å. A 4-fold site of Zn is empty, 3.16 Å from the Cu. Its largest moments, in μB, are 1.00 on Cu, 0.88 on O, 0.88 on O, 0.87 on O, 0.41 on O and 0.23 on O.", "energy_eV": {"HSE06": 22.4}, "of_which_Kumagai_Oba_correction_eV": 0.452}, {"method": "HSE06", "charge": 1, "stable_for_fermi_levels_eV": [0.0, 0.37], "net_spin_μB": 4, "structure": "One Cu lies on a 4-fold site of Zn, with 4 O at 1.82 to 1.94 Å. A 4-fold site of Zn is empty, 3.14 Å from the Cu. Its largest moments, in μB, are 1.00 on Cu, 0.86 on O, 0.86 on O, 0.41 on O, 0.22 on O and 0.22 on O.", "energy_eV": {"HSE06": 22.324}, "of_which_Kumagai_Oba_correction_eV": 0.049, "nearest_atoms": ["Cu -0.79 -0.46 -1.27", "O -1.04 -0.58 0.52", "O -0.84 -2.23 -1.93", "O -2.36 0.39 -1.93", "O 0.77 0.43 -2.01", "O 2.45 -0.48 0.65", "O 0.79 2.56 0.56", "O 0.79 0.46 3.50"], "next_state_found": {"method": "HSE06", "higher_by_eV": {"HSE06": 0.0}, "net_spin_μB": 2, "structure": "One Cu lies on a 4-fold site of Zn, with 4 O at 1.81 to 1.95 Å. A 4-fold site of Zn is empty, 3.16 Å from the Cu. Its largest moments, in μB, are 1.02 on Cu, -0.87 on O, 0.87 on O, 0.37 on O, 0.23 on O and 0.22 on O. With opposed moments it may be a broken-symmetry stand-in, in which case the true spin state and the gaps to other spins may differ."}}, {"method": "HSE06", "charge": 0, "stable_for_fermi_levels_eV": [0.37, 0.74], "net_spin_μB": 3, "structure": "One Cu lies on a 4-fold site of Zn, with 4 O at 1.81 to 1.94 Å. A 4-fold site of Zn is empty, 3.16 Å from the Cu. Its largest moments, in μB, are 0.99 on Cu, 0.86 on O, 0.43 on O, 0.21 on O and 0.21 on O.", "energy_eV": {"HSE06": 22.692}, "of_which_Kumagai_Oba_correction_eV": 0, "nearest_atoms": ["Cu -0.79 -0.46 -1.28", "O -1.04 -0.59 0.51", "O -0.84 -2.24 -1.94", "O -2.36 0.39 -1.93", "O 0.77 0.43 -2.01", "O 2.50 -0.51 0.60", "O 0.78 0.48 3.43", "O 0.79 2.57 0.56"]}, {"method": "HSE06", "charge": -1, "stable_for_fermi_levels_eV": [0.74, 1.17], "net_spin_μB": 2, "structure": "One Cu lies on a 4-fold site of Zn, with 4 O at 1.81 to 1.93 Å. A 4-fold site of Zn is empty, 3.13 Å from the Cu. Its largest moments, in μB, are 0.99 on Cu, 0.41 on O, 0.21 on O and 0.21 on O.", "energy_eV": {"HSE06": 23.432}, "of_which_Kumagai_Oba_correction_eV": 0.299, "nearest_atoms": ["Cu 0.78 0.45 -1.28", "O 1.07 0.62 0.51", "O 2.36 -0.39 -1.94", "O 0.85 2.24 -1.94", "O -0.75 -0.44 -2.02", "O -2.54 0.57 0.59", "O -0.78 -2.49 0.58", "O -0.77 -0.45 3.54"], "next_state_found": {"method": "HSE06", "higher_by_eV": {"HSE06": 0.04}, "net_spin_μB": 2, "structure": "One Cu lies on a 4-fold site of Zn, with 4 O at 1.77 to 1.96 Å. A 4-fold site of Zn is empty, 3.19 Å from the Cu. Its largest moments, in μB, are 0.96 on Cu, 0.54 on O, 0.18 on O, 0.10 on O and 0.10 on O."}}, {"method": "HSE06", "charge": -2, "stable_for_fermi_levels_eV": [1.17, 2.53], "net_spin_μB": 1, "structure": "One Cu lies on a 4-fold site of Zn, with 4 O at 1.82 to 2.08 Å. A 4-fold site of Zn is empty, 2.99 Å from the Cu. Its largest moments, in μB, are 0.76 on Cu and 0.11 on O.", "energy_eV": {"HSE06": 24.602}, "of_which_Kumagai_Oba_correction_eV": 0.935, "nearest_atoms": ["Cu 0.74 0.43 -1.23", "O 1.21 0.71 0.50", "O -0.75 -0.43 -2.10", "O 2.45 -0.45 -1.99", "O 0.84 2.36 -1.99", "O -2.49 0.61 0.53", "O -0.73 -2.48 0.52", "O -0.73 -0.43 3.52"], "next_state_found": {"method": "HSE06", "higher_by_eV": {"HSE06": 0.08}, "net_spin_μB": 1, "structure": "One Cu lies on a 4-fold site of Zn, with 4 O at 1.82 to 2.09 Å. A 4-fold site of Zn is empty, 3.19 Å from the Cu. Its largest moments, in μB, are 0.77 on Cu and 0.13 on O."}}], "search": {"charges_tried": [-5, -4, -3, -2, -1, 0, 1, 2], "r2SCAN_relaxations_in_the_small_cell": 416, "r2SCAN_relaxations_in_the_main_cell": 44, "HSE06_relaxations": 28}, "host_crystal": {"lattice": "relaxed in r²SCAN", "primitive_cell_Å": ["3.2351 0.0000 0.0000", "-1.6176 2.8017 0.0000", "0.0000 0.0000 5.2112"], "atoms_Å": ["Zn 0.0000 1.8678 5.2096", "Zn 1.6176 0.9339 2.6040", "O 0.0000 1.8678 1.9767", "O 1.6176 0.9339 4.5823"], "static_permittivity_in_r2SCAN_xx_yy_zz": [8.8, 8.8, 9.7], "supercells": {"small": {"atoms": 72, "nearest_image_Å": 10}, "main": {"atoms": 140, "nearest_image_Å": 12.4, "matrix": [[2, 4, -1], [1, -3, -1], [-4, -3, -1]], "k_point": [0.23, -0.23, 0.25]}, "large": {"atoms": 280, "nearest_image_Å": 16}}}, "notes_on_the_results": {"notes_with_values_in_HSE06_unless_they_name_another_method": ["Cu_Zn–v_Zn(+1) has another spin within 0.1 eV, so its spin is undecided."]}, "run_times": ["search of many r²SCAN relaxations, four at a time, in the small cell, 12 runs (71 to 72 atoms): 539 to 1,922 s each on 16 vCPUs (AMD EPYC).", "r²SCAN relaxation, in the main cell, 49 runs: 40 to 363 s each on 8 vCPUs (AMD EPYC, Intel Xeon).", "HSE06 band edges, in the primitive cell (4 atoms): 8 s on 32 vCPUs (AMD EPYC).", "r²SCAN band edges, in the primitive cell, 2 runs (4 atoms): 5 to 10 s each on 32 vCPUs (AMD EPYC).", "HSE06 relaxation, in the main cell, 29 runs: 5 to 566 s each on one H100.", "r²SCAN relaxation, in the large cell: 57 s on 32 vCPUs (AMD EPYC).", "r²SCAN relaxation, in the large cell, 5 runs: 9 to 18 s each on one H100.", "PBE0 relaxation, in the main cell, 6 runs: 5 to 14 s each on one H100.", "PBE0 band edges, in the primitive cell (4 atoms): 7 s on 32 vCPUs (AMD EPYC)."]}